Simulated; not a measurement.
{"material": "AlN with Mg on 6.25% of the cation sites and Mo on 2.08% of the cation sites, stress-free", "series": ["AlN with 3n Mg on cation sites and n Mo on cation sites, in a cell of 48 formula units, stress-free: the number n changes"], "method": "Plane-wave PAW DFT in our DFT code, with static nuclei, in a neutral periodic cell of 48 formula units, Al44Mg3MoN48. Structures were searched with the learned potential PET-MAD, which also proposed the steps, and relaxed on r²SCAN+rVV10's forces at the k-point (¼, ¼, ¼). Values in r²SCAN, PBEsol and LDA are each relaxed again in that functional, on its own lattice, and HSE06's are single points on the r²SCAN+rVV10 structures. Energies, gaps and charges are taken on four k-points that include Γ, after a search for lower electronic states, which also tries spin in the main method, and in the others if the gap is narrow. A gap is between the last filled and the first empty level there, a defect's included. The smooth cutoff is centred at 570 eV, or 510 eV in HSE06. The cell's size and c/a are free, and it keeps its hexagonal or cubic shape. The cations are in one fixed quasi-random arrangement. Coordinations are Hoppe's effective ones, with their weighted bond lengths. The layered structure is the wurtzite's own cell, relaxed with each column's mean buckling held at zero, so it needn't be a minimum. Rock salt and zinc blende have a quasi-random arrangement of their own. Two cells' levels are lined up by the mean electrostatic potential at their N atoms. There is no vibrational, surface or interface energy.", "known_errors": ["The checks against measurements give mean differences, for r²SCAN+rVV10 unless another method is named. Our marks were set beforehand. A value's is in brackets, and changes between compositions or stresses have to be within 50% of their size, with 80% going the right way.", "The lattice constant a, against AlScN and GaScN films: 0.8% off on 13 values (mark 1%); the changes are 31% off; 9 of 9 go the right way. This met our marks.", "The ratio c/a, against AlScN, AlBN, GaScN and ZnMgO films: 0.9% off on 20 values (mark 1.5%); the changes are 33% off; 12 of 12 go the right way. This met our marks.", "The HSE06 gap, against AlScN, AlBN, AlYN and ZnMgO films: 12% off on 13 values (mark 10%); the changes are 39% off; 7 of 8 go the right way. This missed our marks.", "The dopant's share past which rock salt is lower than wurtzite, against where it first appears in films: 33% off on 4 values (mark 25%). This missed our marks. It's 49% against 35 to 40% in AlScN, 37% against 58% in ZnMgO, and 19% against 30% in AlCrN.", "Other dopants weren't checked, nor the effects of vacancies or strain.", "VASP's r²SCAN+rVV10 differs by 1% on 7 energies (of 339 meV per formula unit on average).", "In undoped crystals, on 33 energies (of 350 meV per formula unit on average), the differences from the RPA are 3% for r²SCAN+rVV10, 5% for r²SCAN, 9% for PBEsol, 6% for LDA and 4% for HSE06.", "A doped cell's stress-free phases are searched twice, the second time harder. So a lower form may remain.", "Another quasi-random arrangement of the dopants changed 36 energies between phases by 5% on average, and 27 meV per formula unit at most."], "energy_over_the_wurtzite_phase_meV_per_formula_unit": {"layered hexagonal (held flat)": {"r²SCAN+rVV10": 170.7, "r²SCAN": 181.1, "PBEsol": 139.7, "LDA": 133.9, "HSE06": 171.3, "methods_agree_on_the_sign": "yes"}, "rock salt": {"r²SCAN+rVV10": 246.9, "r²SCAN": 289.0, "PBEsol": 159.6, "LDA": 141.7, "HSE06": 243.4, "methods_agree_on_the_sign": "yes"}, "zinc blende": {"r²SCAN+rVV10": 40.2, "r²SCAN": 40.4, "PBEsol": 36.8, "LDA": 37.6, "HSE06": 43.6, "methods_agree_on_the_sign": "yes"}}, "lowest_of_these": {"r²SCAN+rVV10": "wurtzite", "r²SCAN": "wurtzite", "PBEsol": "wurtzite", "LDA": "wurtzite", "HSE06": "wurtzite"}, "changes": {"from": "AlN, stress-free", "the layered hexagonal (held flat) phase's energy over the wurtzite phase's, in meV per formula unit": {"r²SCAN+rVV10": -46.7, "r²SCAN": -46.3, "PBEsol": -45.0, "LDA": -47.3, "HSE06": -44.6, "methods_agree_on_the_sign": "yes"}, "the rock salt phase's energy over the wurtzite phase's, in meV per formula unit": {"r²SCAN+rVV10": -54.0, "r²SCAN": -53.2, "PBEsol": -49.1, "LDA": -52.3, "HSE06": -47.0, "methods_agree_on_the_sign": "yes"}, "the zinc blende phase's energy over the wurtzite phase's, in meV per formula unit": {"r²SCAN+rVV10": -7.7, "r²SCAN": -7.9, "PBEsol": -7.7, "LDA": -7.5, "HSE06": -8.7, "methods_agree_on_the_sign": "yes"}, "the wurtzite phase's gap, in eV": {"r²SCAN+rVV10": -3.41, "r²SCAN": -3.41, "PBEsol": -2.82, "LDA": -3.16, "HSE06": -3.31, "methods_agree_on_the_sign": "yes"}, "the wurtzite phase's last filled and first empty levels, in eV": {"HSE06": [0.37, -2.94]}}, "phases": {"wurtzite": {"search": "PET-MAD relaxed 51 starts, of which 51 kept this phase, and r²SCAN+rVV10 refined 2.", "r²SCAN+rVV10": {"a_A": 3.129, "c_A": 4.985, "c_over_a": 1.593, "mean_u": 0.3833, "least_and_most_buckling_of_a_column_A": [0.46, 0.62], "volume_per_cation_site_A3": 21.14, "by_element": {"Al": {"coordination": 3.9, "bond_A": 1.889, "bader_charge_e": 2.5}, "Mg": {"coordination": 3.9, "bond_A": 2.03, "bader_charge_e": 1.69}, "Mo": {"coordination": 4.0, "bond_A": 1.868, "bader_charge_e": 2.28}, "N": {"coordination": 3.9, "bond_A": 1.896, "bader_charge_e": -2.44}}}, "r²SCAN": {"a_A": 3.133, "c_A": 4.993}, "PBEsol": {"a_A": 3.138, "c_A": 4.994}, "LDA": {"a_A": 3.114, "c_A": 4.953}, "gap_eV": {"r²SCAN+rVV10": 1.48, "r²SCAN": 1.49, "PBEsol": 1.29, "LDA": 1.26, "HSE06": 2.32}}, "layered hexagonal (held flat)": {"r²SCAN+rVV10": {"a_A": 3.309, "c_A": 4.16, "c_over_a": 1.257, "mean_u": 0.5, "least_and_most_buckling_of_a_column_A": [0.0, 0.0], "volume_per_cation_site_A3": 19.72, "by_element": {"Al": {"coordination": 4.6, "bond_A": 1.946, "bader_charge_e": 2.53}, "Mg": {"coordination": 4.8, "bond_A": 2.062, "bader_charge_e": 1.71}, "Mo": {"coordination": 4.6, "bond_A": 1.929, "bader_charge_e": 2.31}, "N": {"coordination": 4.6, "bond_A": 1.952, "bader_charge_e": -2.47}}}, "r²SCAN": {"a_A": 3.312, "c_A": 4.167}, "PBEsol": {"a_A": 3.32, "c_A": 4.167}, "LDA": {"a_A": 3.295, "c_A": 4.126}, "gap_eV": {"r²SCAN+rVV10": 0.71, "r²SCAN": 0.73, "PBEsol": 0.56, "LDA": 0.55, "HSE06": 1.42}, "last_filled_and_first_empty_levels'_shifts_from_the_wurtzite_phase_eV": {"HSE06": [0.94, 0.04]}}, "rock salt": {"search": "PET-MAD relaxed 51 starts, of which 51 kept this phase, and r²SCAN+rVV10 refined 2.", "r²SCAN+rVV10": {"a_A": 4.059, "volume_per_cation_site_A3": 16.72, "by_element": {"Al": {"coordination": 5.9, "bond_A": 2.022, "bader_charge_e": 2.54}, "Mg": {"coordination": 6.0, "bond_A": 2.103, "bader_charge_e": 1.71}, "Mo": {"coordination": 5.8, "bond_A": 2.006, "bader_charge_e": 2.39}, "N": {"coordination": 5.9, "bond_A": 2.027, "bader_charge_e": -2.49}}}, "r²SCAN": {"a_A": 4.064}, "PBEsol": {"a_A": 4.07}, "LDA": {"a_A": 4.035}, "gap_eV": {"r²SCAN+rVV10": 1.02, "r²SCAN": 1.04, "PBEsol": 0.83, "LDA": 0.81, "HSE06": 1.68}, "last_filled_and_first_empty_levels'_shifts_from_the_wurtzite_phase_eV": {"HSE06": [0.61, -0.03]}}, "zinc blende": {"search": "PET-MAD relaxed 51 starts, of which 51 kept this phase, and r²SCAN+rVV10 refined 2.", "r²SCAN+rVV10": {"a_A": 4.393, "volume_per_cation_site_A3": 21.2, "by_element": {"Al": {"coordination": 4.0, "bond_A": 1.891, "bader_charge_e": 2.49}, "Mg": {"coordination": 3.9, "bond_A": 2.034, "bader_charge_e": 1.69}, "Mo": {"coordination": 4.0, "bond_A": 1.86, "bader_charge_e": 2.26}, "N": {"coordination": 3.9, "bond_A": 1.897, "bader_charge_e": -2.44}}}, "r²SCAN": {"a_A": 4.398}, "PBEsol": {"a_A": 4.404}, "LDA": {"a_A": 4.369}, "gap_eV": {"r²SCAN+rVV10": 1.72, "r²SCAN": 1.73, "PBEsol": 1.5, "LDA": 1.49, "HSE06": 2.57}, "last_filled_and_first_empty_levels'_shifts_from_the_wurtzite_phase_eV": {"HSE06": [0.01, 0.26]}}}, "r²SCAN+rVV10_structure_of_the_wurtzite_phase": {"cell_A": [[9.387, 0.0, 0.0], [0.0, 10.839, 0.0], [0.0, 0.0, 9.971]], "fractional_positions": {"Al": "0.9997 0.0000 0.0011; 0.1653 0.2496 0.0023; 0.0010 0.1655 0.2515; 0.1631 0.4156 0.2522; 0.9991 0.9982 0.4988; 0.1650 0.2508 0.4978; 0.0002 0.1648 0.7495; 0.1593 0.4134 0.7529; 0.9997 0.5017 0.0018; 0.1649 0.7506 0.0020; 0.9998 0.6683 0.2505; 0.1644 0.9156 0.2508; 0.9987 0.5000 0.4979; 0.1651 0.7520 0.4971; 0.0006 0.6678 0.7504; 0.1663 0.9169 0.7510; 0.3328 0.9982 0.0015; 0.5002 0.2419 0.0048; 0.3306 0.1669 0.2515; 0.5022 0.4145 0.2518; 0.5009 0.2478 0.4876; 0.3246 0.1607 0.7533; 0.3262 0.5044 0.0061; 0.4992 0.7517 0.0019; 0.3334 0.6721 0.2518; 0.4999 0.9161 0.2508; 0.5014 0.7523 0.4990; 0.3323 0.6764 0.7522; 0.4989 0.9190 0.7515; 0.6677 0.9980 0.0015; 0.8346 0.2491 0.0025; 0.6683 0.1646 0.2503; 0.8336 0.4146 0.2499; 0.6680 0.9970 0.4982; 0.8341 0.2488 0.4981; 0.6743 0.1611 0.7520; 0.8412 0.4130 0.7521; 0.6750 0.5033 0.0043; 0.8361 0.7521 0.0020; 0.8354 0.9168 0.2504; 0.6702 0.5005 0.4898; 0.8339 0.7503 0.4998; 0.6678 0.6761 0.7503; 0.8349 0.9172 0.7500", "Mg": "0.3326 0.9983 0.4961; 0.3312 0.5017 0.4854; 0.6661 0.6688 0.2501", "Mo": "0.5001 0.4157 0.7458", "N": "0.0001 0.0023 0.1898; 0.1652 0.2505 0.1902; 0.9989 0.1651 0.4424; 0.1531 0.4121 0.4389; 0.0000 0.0003 0.6916; 0.1661 0.2505 0.6921; 0.9999 0.1672 0.9399; 0.1665 0.4169 0.9419; 0.9985 0.5001 0.1904; 0.1657 0.7487 0.1899; 0.9987 0.6649 0.4422; 0.1532 0.9123 0.4368; 0.9998 0.5004 0.6914; 0.1657 0.7499 0.6911; 0.0004 0.6658 0.9398; 0.1653 0.9161 0.9425; 0.3317 0.0017 0.1924; 0.4999 0.2481 0.1913; 0.3323 0.1784 0.4385; 0.5125 0.4117 0.4427; 0.3326 0.9995 0.7030; 0.4994 0.2493 0.6934; 0.3329 0.1682 0.9425; 0.4995 0.4156 0.9354; 0.3338 0.4991 0.1948; 0.4893 0.7558 0.1855; 0.3334 0.6793 0.4397; 0.5127 0.9127 0.4374; 0.3356 0.4990 0.7041; 0.4994 0.7516 0.6940; 0.3324 0.6662 0.9403; 0.5013 0.9177 0.9417; 0.6680 0.0006 0.1901; 0.8347 0.2482 0.1920; 0.6683 0.1647 0.4421; 0.8336 0.4152 0.4423; 0.6672 0.9998 0.6913; 0.8331 0.2500 0.6909; 0.6671 0.1671 0.9406; 0.8345 0.4158 0.9399; 0.6666 0.4879 0.1871; 0.8445 0.7561 0.1875; 0.6681 0.6651 0.4576; 0.8337 0.9163 0.4420; 0.6667 0.4991 0.6959; 0.8357 0.7512 0.6928; 0.6673 0.6665 0.9406; 0.8336 0.9178 0.9395"}}, "run_times": ["one phase's search with PET-MAD, and its r²SCAN+rVV10 relaxations in our DFT code, 6 runs (96 atoms): 130 to 240 s each on 8 vCPUs (AMD EPYC 9755, Intel Xeon).", "one route's r²SCAN+rVV10 relaxations and elastic bands in our DFT code, with starts and steps from PET-MAD (96 atoms): 753 s on 8 vCPUs (AMD EPYC 9755).", "r²SCAN+rVV10 single points in our DFT code, with a search for lower electronic states and Bader charges (96 atoms): 584 s on 8 vCPUs (AMD EPYC 9755).", "the phases, bands and saddle relaxed again in r²SCAN, in our DFT code, with steps from PET-MAD (96 atoms): 333 s on 8 vCPUs (AMD EPYC 9755).", "r²SCAN single points in our DFT code, with a search for lower electronic states (96 atoms): 249 s on 8 vCPUs (AMD EPYC 9755).", "the phases, bands and saddle relaxed again in PBEsol, in our DFT code, with steps from PET-MAD (96 atoms): 348 s on 8 vCPUs (AMD EPYC 9755).", "PBEsol single points in our DFT code, with a search for lower electronic states (96 atoms): 167 s on 8 vCPUs (AMD EPYC 9755).", "the phases, bands and saddle relaxed again in LDA, in our DFT code, with steps from PET-MAD (96 atoms): 400 s on 8 vCPUs (AMD EPYC 9755).", "LDA single points in our DFT code, with a search for lower electronic states (96 atoms): 177 s on 8 vCPUs (AMD EPYC 9755).", "HSE06 single points in our DFT code, with a search for lower electronic states (96 atoms): 68 s on one H100."]}